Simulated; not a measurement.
{"formula": "Ba2ZnCl6", "space_group": "P2_1/c", "property": "refractive index and optical absorption", "method": {"name": "r²SCAN+rVV10 by independent particles, moved to HSE06's gap, without excitons, local fields, phonons or spin–orbit coupling", "program": "dft", "known_error": "In our tests on 54 crystals with direct gaps over 1.2 eV, it missed the refractive index measured below the gap by 3% on average, while Abbe numbers were about a quarter too high, and absorption near the edge was often only half the measured."}, "notes": ["The onsets rest on HSE06's gap, which is too narrow in such halides, and leave out excitons, which lower a real edge and so take back part of that error. In our tests on five, that gap lay from 1.5 eV under the measured edge of absorption to 0.3 above it.", "The remaining notes are on the crystal's structure and ground state.", "The gap of a halide in r²SCAN+rVV10 is typically 25 to 35% too narrow, by our tests."], "structure": {"cell": {"a": 6.558, "b": 7.78, "c": 11.414, "beta": 123.45}, "sites": [["Ba", "4e", 0.2849, 0.0992, 0.742], ["Zn", "2a", 0, 0, 0], ["Cl", "4e", 0.1663, 0.0147, 0.2466], ["Cl", "4e", 0.2115, 0.71, 0.044], ["Cl", "4e", 0.3546, 0.1656, 0.0402]], "relaxed_in": "r²SCAN+rVV10", "starting_structure": "a calculated one from the Alexandria database"}, "values": {"refractive_index_at_long_wavelengths": 1.78, "electronic_permittivity": 3.18, "refractive_index_at_589_nm": 1.81, "refractive_index_at_589_nm_by_polarisation": {"at 14° from a": 1.8, "along b": 1.81, "at 47° from c": 1.82}, "birefringence_at_long_wavelengths": 0.018, "birefringence_at_589_nm": 0.019, "abbe_number": 45, "onset_of_direct_absorption_at_1_per_μm_eV": 6.29, "onset_above_band_gap_eV": 0.22, "onset_of_direct_absorption_at_10_per_μm_eV": 6.66, "direct_absorption_at_589_nm_per_μm": 0, "efficiency_of_an_ideal_solar_cell_0.5_μm_thick_by_direct_absorption_percent": 0.0}, "ground_state": {"method": "r²SCAN+rVV10", "program": "dft", "energy_above_hull_meV_per_atom": 14, "magnetic_order": "none"}, "notes_on_the_results": {"notes": ["Every transition is moved up by 0.91 eV, which makes the least direct gap 6.07 eV, as in HSE06. That is also its band gap.", "The transition across r²SCAN+rVV10's least direct gap, at Γ, is forbidden or nearly so: its Kane energy 2|p|²/m is under 0.01 eV. The first transition at that point whose mean Kane energy is 1 eV or more lies 0.18 eV higher.", "Some polarisation reaches 1 per μm at 6.25 eV, and at 6.43 eV all of them do, a spread of 0.18 eV. The first polarisation lies at 15° from a and the last at 49° from c, 90° apart.", "Up to 13 eV, the mean ε₂, smoothed by 0.1 eV, has a peak of 7.4 at 9.0 eV."]}, "run_times": {"this_property": ["HSE06 single point with band energies (18 atoms, 12 k-points, bands at 6 k-points): 34 s on 16 vCPUs (Intel Xeon).", "r²SCAN+rVV10 single point with independent-particle optics (18 atoms, 36 k-points, 18-point k-mesh for the optics, 181 bands, k·p interpolation between the k-points): 2.1 min on 4 vCPUs (Intel Xeon).", "r²SCAN+rVV10 single point with independent-particle optics (18 atoms, 36 k-points, 1 k-point for the optics, 69 empty bands): 67 s on 4 vCPUs (Intel Xeon).", "Together these used 22 vCPU-minutes."]}}